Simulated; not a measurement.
{"formula": "Co3Al4", "space_group": "R-3m", "property": "altermagnetism and spin splitting", "method": {"name": "r²SCAN", "program": "dft", "known_error": "Its classing of a given order agreed with a second analysis for all 137 antiferromagnets in our tests, so it is as sure as the calculated order and structure."}, "notes": ["The remaining notes are on the crystal's structure and ground state.", "r²SCAN puts the magnetic metals Cr, Fe and Co too low in energy beside many of their compounds, so one that has been made can seem unstable, most of all where that element is among its competing phases."], "caution": "The crystal's structure or ground state is in some doubt; see the notes after the results.", "values": {"is_altermagnet": false, "largest_spin_moment_within_a_sphere_μB": 0.51}, "structure": {"cell": {"a": 4.003, "c": 19.221}, "sites": [["Co", "3a", 0, 0, 0], ["Co", "6c", 0, 0, 0.2546], ["Al", "6c", 0, 0, 0.1285], ["Al", "6c", 0, 0, 0.3805]], "relaxed_in": "r²SCAN", "starting_structure": "a calculated one from the Alexandria database"}, "ground_state": {"method": "r²SCAN", "program": "dft", "energy_above_hull_meV_per_atom": 99, "magnetic_order": "antiferromagnetic", "kind_of_order_is_decided_in_this_method": false}, "notes_on_the_results": {"notes": ["In the calculated order, spins are opposed in 2/3 of the Co2–Co2 pairs at 3.81 Å and in 2/3 at 4.00 Å. An element's sites are numbered as they come in the structure. The real crystal's pattern can be another.", "It isn't an altermagnet, since a translation takes one spin's atoms to the other's, which makes the two spins' bands the same at every k-point. None of the orders that were searched is one.", "The remaining notes are on the crystal's structure and ground state.", "The magnetic order is undecided, since the lowest states are too close to rank with confidence. DFT often gives a metal weak moments that the real one lacks, so this one's may not be real."]}}